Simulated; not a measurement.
{"formula": "CaCu9In2", "space_group": "R-3m", "property": "orbital make-up of the electronic states", "method": {"name": "r²SCAN, with Löwdin's projections of the states", "program": "our DFT code", "known_error": "In our tests on 61 crystals, our DFT code and VASP agreed within 0.05 eV on a centre and 1 point on a share nine times in ten, but another choice of orbitals often changes a share by 10 to 60% of itself, and typically moves a centre by 0.1 eV, or by 0.3 for an early metal's d and 0.7 for a metal's p."}, "notes": ["Our DFT code projects the states on free atoms' orbitals, made orthogonal by Löwdin's method, and our own script averages over energy, so counts and shares are approximate.", "A shell's centre is the mean energy of the middle 80% of its filled states, over all its element's atoms, and its marks are the means around their 10% and 90% points. Its count includes its share of the bonds, so a formally empty shell has one too.", "Energies are from the Fermi level, and states are counted down to −12 eV, or −17 for In 5s and In 5p. A shell may have gaps between its marks, so its centre is a mean and needn't be a level. Weight in a distant band can pull a mark far out, and the centre too.", "Densities of states are of both spins, and are converged to about 5%, except beside narrow peaks and in dips. Those at the Fermi level are averaged over about 0.1 eV, so beside a steep edge they take in its tail.", "The rest of the states lies in shells that aren't named, such as most elements' outer s, or in no orbital, as between the atoms. Most metals' empty p shells aren't projected on, so their neighbours' counts and shares take in part of that weight.", "The empty d shell of Ca is projected on for the shares, and not for the counts.", "The d shell of Ca is wide enough to take in part of the neighbours' states, so its weight at the Fermi level can be too high.", "These states are calculated without spin–orbit coupling, which would split In 5p."], "structure": {"cell": {"a": 5.029, "c": 23.969}, "sites": [["Ca", "3a", 0, 0, 0], ["Cu", "3b", 0, 0, 0.5], ["Cu", "6c", 0, 0, 0.3337], ["Cu", "18h", 0.1649, 0.8351, 0.249], ["In", "6c", 0, 0, 0.1406]], "relaxed_in": "r²SCAN", "starting_structure": "a calculated one from the Alexandria database"}, "values": {"filled_shells": {"Cu 3d": {"electrons_per_atom": 9.8, "centre_eV": -3.11, "lower_mark_eV": -4.3, "upper_mark_eV": -2.0}, "In 5s": {"electrons_per_atom": 1.3, "centre_eV": -5.66, "lower_mark_eV": -9.2, "upper_mark_eV": -1.1}, "In 5p": {"electrons_per_atom": 2.6, "centre_eV": -3.66, "lower_mark_eV": -7.5, "upper_mark_eV": -0.4}}, "states_at_the_fermi_level_per_eV_per_atom": 0.3, "mean_states_per_eV_per_atom_in_ranges_from_the_fermi_level": {"−1.5 to 0 eV": 0.35, "−0.3 to 0 eV": 0.33, "0 to 0.3 eV": 0.33, "0 to 1.5 eV": 0.3}, "shares_at_the_fermi_level_percent": {"In 5p": 30, "Cu 3d": 22, "Ca 3d": 9, "In 5s": 4, "the rest": 35}, "states_at_the_fermi_level_per_eV_per_atom_of_its_element": {"Ca 3d": 0.33, "Cu 3d": 0.087, "In 5s": 0.077, "In 5p": 0.54}}, "ground_state": {"method": "r²SCAN", "program": "our DFT code", "energy_above_hull_meV_per_atom": 51, "magnetic_order": "none"}, "notes_on_the_results": {"notes": ["Within 1.5 eV of the Fermi level the density of states, per eV and atom and averaged over about 0.1 eV, is highest (0.42) at +0.45 eV. Within 1.5 eV of the Fermi level it is lowest (0.22) at +1.10 eV.", "The remaining notes are on the crystal's structure and ground state.", "Another structure of this formula, one from Alexandria in space group P4/mbm, lies 17 meV per atom below the crystal."]}, "run_times": {"this_property": ["Our DFT code, r²SCAN single point with density of states, 2 runs (12 atoms, 8×8×8 k-mesh, 15×15×15 k-mesh for the density of states): 31 to 39 s each on 16 vCPUs (AMD EPYC).", "Of these, the runs added for the analysis of the shells (methods run: r²SCAN) used 8.3 vCPU-minutes.", "Of these, the runs added for the analysis of the Fermi level (methods run: r²SCAN) used 10 vCPU-minutes.", "A calculation may also rest on runs that weren't added for it."]}}